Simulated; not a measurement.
{"material": "amorphous Sb₄₄Se₅₆", "family": "infrared chalcogenide glasses", "design": {"base": "Sb", "second": "Se", "second_percent": 56, "third": null, "third_percent": 0, "fourth": null, "fourth_percent": 0}, "nominal_atomic_percent": {"Sb": 44.0, "Se": 56.0}, "method": "One cell of this glass, which learned potentials quenched from the melt and DFT then relaxed. One cell's values scatter about the glass's. The melts were cooled under a load, which was chosen to bring six trial glasses near their measured densities. So fast a quench leaves more disorder than a real glass has, and the composition may really crystallise or unmix. VASP then calculated the cells in r²SCAN+rVV10 at one k-point, without spin. A cell counts as relaxed if no force is over 0.15 eV/Å. A learned potential proposes how the ions follow a strain or a field, and directions in which it slides are pinned. That can leave one cell's modulus a fifth too high. The moduli are Voigt's averages, an upper bound. Neighbours are counted within 0.4 Å of the sum of their covalent radii but not across four-membered rings, and their means are over the atoms. The mean bond length averages each kind of bond's median. The formation energy is from the elements' crystals and molecules, whose runs had their own cutoff and k-meshes, with no correction. The electrons' responses are plain r²SCAN's. The spectrum is of independent electrons on a finer mesh, with the empty bands raised by HSE06's shift. Tauc's line is fitted where α is 100,000 to 400,000 per cm. The index is at 1550 nm, from that spectrum alone. The index leaves out the defects' absorption, below the Tauc gap or under 0.25 eV in r²SCAN. A nearly gapless cell's index can be a fifth from the others'.", "check_against_measurements": {"summary": "Against measurements on chalcogenide films and glasses, this method's mean error, and its root-mean-square error in a change, were: density 3% low and 4% (32 cases, and 1 with no value); Young's modulus 14% low and 20% (32 cases); index 7% high and 11% (18 cases); dielectric constant κ 4% high and 24% (8 cases, and 2 with no value); Tauc gap 22% low and 29% (27 cases). Over amorphous materials of all sorts, they were 1% high and 2% for 50 bond lengths, and 1% high and 13% for 53 coordination numbers. Between like materials the Tauc gap did no better than predicting no change. There were too few cases to judge dielectric constant κ. No formation energy or thermal conductivity was compared.", "properties": {"density": {"bar": "met", "least_change_taken_as_resolved": "10%"}, "Young's modulus": {"bar": "missed, with an error in a change of 20%, against a bar of 13% and 44% for predicting no change", "least_change_taken_as_resolved": "22%"}, "refractive index": {"bar": "missed, with an error in a change of 11%, against a bar of 3.5% and 22% for predicting no change", "least_change_taken_as_resolved": "13%"}, "mean bond length": {"bar": "missed, with an error in a change of 2.7% among films, against a bar of 2% and 22% for predicting no change", "least_change_taken_as_resolved": "4%"}, "mean coordination number": {"bar": "missed, with an error in a change of 13% (15% among films), against a bar of 10% and 69% for predicting no change", "least_change_taken_as_resolved": "17%"}}, "failed": {"Tauc gap, between like materials": "an error in a change of 29%, against a bar of 9% and 24% for predicting no change"}}, "atoms_in_the_cell": {"Sb": 44, "Se": 56}, "density_g_per_cm3": 5.31, "youngs_modulus_gpa": 19.143, "mean_coordination": 2.56, "mean_bond_length_angstrom": 2.667, "formation_energy_ev_per_atom": -0.167, "static_dielectric_constant": 30.29, "refractive_index": 3.491, "tauc_gap_ev": 1.187, "bulk_modulus_gpa": 18.516, "shear_modulus_gpa": 7.209, "electronic_dielectric_constant": 11.346, "hse06_gap_between_levels_at_gamma_ev": 1.328, "failures": [], "structure_from_the_learned_potential": {"cubic_cell_side_angstrom": 14.475, "positions_angstrom": {"Sb": [[1.869, 4.157, 14.369], [4.713, 12.516, 9.189], [12.16, 7.618, 12.793], [10.388, 0.463, 11.429], [1.703, 11.179, 11.436], [5.724, 9.804, 2.606], [0.197, 9.481, 6.249], [9.076, 7.329, 5.157], [1.085, 14.173, 7.841], [4.654, 5.826, 5.272], [5.859, 8.398, 11.304], [14.146, 2.735, 1.274], [0.254, 14.276, 3.61], [2.996, 5.895, 2.843], [2.721, 11.959, 1.453], [12.243, 7.457, 9.091], [13.497, 11.1, 8.364], [12.041, 6.395, 3.109], [12.881, 11.748, 13.366], [1.869, 7.043, 11.548], [1.896, 3.472, 10.37], [8.169, 1.222, 4.526], [4.576, 2.329, 7.11], [10.207, 10.575, 3.052], [3.621, 12.19, 5.275], [8.359, 9.079, 14.179], [9.732, 5.101, 12.122], [3.263, 8.304, 6.004], [13.648, 4.172, 8.074], [7.595, 12.926, 4.999], [5.729, 9.748, 8.75], [10.088, 3.355, 1.434], [5.173, 1.842, 1.739], [2.33, 0.219, 12.476], [7.6, 5.797, 1.768], [2.485, 3.192, 3.865], [6.917, 14.146, 12.911], [9.597, 12.914, 7.046], [14.004, 8.392, 2.513], [8.004, 4.514, 7.623], [10.17, 11.111, 10.38], [11.629, 1.663, 6.666], [6.738, 2.938, 11.505], [10.677, 14.258, 0.792]], "Se": [[1.576, 0.652, 1.551], [11.629, 9.624, 14.333], [8.137, 11.986, 9.014], [3.547, 8.307, 8.574], [0.369, 13.489, 11.169], [14.377, 3.208, 3.839], [11.755, 13.093, 9.936], [2.62, 4.045, 6.373], [9.322, 1.033, 7.678], [5.285, 4.438, 1.447], [5.578, 4.275, 8.574], [9.478, 12.827, 12.653], [0.971, 11.752, 3.342], [3.842, 12.448, 12.233], [7.085, 10.433, 12.307], [9.943, 7.57, 11.302], [11.389, 1.526, 2.691], [0.777, 6.761, 4.096], [8.281, 11.173, 1.266], [13.031, 1.72, 8.875], [12.216, 4.96, 0.924], [13.365, 8.99, 10.95], [6.711, 7.173, 3.916], [10.143, 13.1, 3.819], [5.231, 9.924, 5.512], [7.638, 1.04, 1.921], [2.342, 11.836, 8.197], [6.119, 7.993, 0.558], [9.88, 7.673, 2.27], [0.003, 7.308, 7.676], [9.079, 4.275, 3.607], [8.401, 1.837, 13.237], [4.796, 12.789, 2.963], [12.617, 12.613, 1.345], [11.373, 4.289, 6.755], [9.045, 3.655, 9.991], [3.535, 8.815, 12.508], [11.201, 10.047, 7.934], [6.011, 2.77, 4.981], [0.795, 6.488, 13.918], [3.226, 9.433, 1.935], [0.544, 2.805, 12.499], [3.603, 5.082, 11.479], [3.385, 1.348, 10.317], [12.084, 0.998, 13.368], [8.804, 9.911, 5.196], [12.636, 9.303, 4.613], [2.198, 0.317, 5.414], [7.408, 5.377, 13.025], [13.116, 5.214, 10.375], [0.705, 10.603, 13.83], [6.876, 0.396, 10.44], [5.405, 13.501, 6.73], [4.872, 1.588, 13.608], [8.033, 7.076, 7.721], [13.575, 13.049, 6.581]]}}, "structure_relaxed_by_dft": {"cubic_cell_side_angstrom": 14.515, "positions_angstrom": {"Sb": [[1.958, 4.152, 14.32], [4.62, 12.614, 9.192], [12.12, 7.597, 12.926], [10.358, 0.446, 11.462], [1.729, 11.159, 11.475], [5.839, 9.938, 2.682], [0.179, 9.471, 6.368], [9.152, 7.377, 5.212], [1.11, 14.188, 7.787], [4.75, 5.955, 5.296], [5.715, 8.441, 11.302], [14.259, 2.663, 1.304], [0.226, 14.213, 3.642], [3.033, 5.94, 2.915], [2.747, 11.92, 1.497], [12.201, 7.478, 9.206], [13.553, 11.143, 8.426], [12.001, 6.397, 3.122], [12.921, 11.753, 13.419], [1.767, 7.064, 11.595], [1.824, 3.456, 10.372], [8.173, 1.278, 4.545], [4.685, 2.394, 7.193], [10.288, 10.607, 3.009], [3.723, 12.247, 5.282], [8.375, 9.226, 14.165], [9.603, 5.103, 12.207], [3.341, 8.469, 5.801], [13.68, 4.171, 8.132], [7.671, 12.979, 4.982], [5.604, 9.798, 8.779], [10.198, 3.362, 1.378], [5.188, 1.913, 1.626], [2.324, 0.194, 12.468], [7.711, 5.849, 1.719], [2.582, 3.225, 3.902], [6.933, 14.179, 12.899], [9.62, 12.954, 7.095], [14.066, 8.368, 2.643], [8.052, 4.566, 7.657], [10.167, 11.085, 10.383], [11.61, 1.65, 6.691], [6.711, 2.924, 11.456], [10.7, 14.283, 0.823]], "Se": [[1.497, 0.503, 1.53], [11.723, 9.636, 14.465], [8.143, 11.876, 8.949], [3.417, 8.422, 8.459], [0.375, 13.475, 11.189], [14.515, 3.183, 3.852], [11.727, 13.089, 9.971], [2.687, 4.018, 6.43], [9.306, 1.031, 7.73], [5.323, 4.505, 1.574], [5.643, 4.394, 8.649], [9.425, 12.878, 12.716], [1.007, 11.72, 3.414], [3.854, 12.475, 12.259], [6.984, 10.474, 12.272], [9.889, 7.578, 11.444], [11.526, 1.541, 2.639], [0.821, 6.764, 4.254], [8.303, 11.282, 1.28], [13.088, 1.704, 8.872], [12.322, 4.971, 0.956], [13.349, 8.969, 11.076], [6.791, 7.197, 3.917], [10.187, 13.111, 3.836], [5.422, 10.041, 5.561], [7.647, 1.094, 1.938], [2.354, 11.817, 8.066], [6.228, 8.039, 0.567], [9.915, 7.701, 2.166], [14.421, 7.319, 7.795], [9.262, 4.351, 3.541], [8.39, 1.841, 13.216], [4.906, 12.793, 2.902], [12.632, 12.616, 1.361], [11.436, 4.275, 6.737], [9.119, 3.704, 9.983], [3.438, 8.821, 12.604], [11.251, 10.07, 8.021], [6.081, 2.84, 5.029], [0.764, 6.449, 13.976], [3.325, 9.412, 2.051], [0.524, 2.809, 12.561], [3.503, 5.086, 11.497], [3.362, 1.366, 10.295], [12.074, 0.962, 13.392], [8.927, 9.934, 5.197], [12.69, 9.366, 4.691], [2.198, 0.307, 5.378], [7.205, 5.317, 12.937], [13.064, 5.188, 10.434], [0.706, 10.586, 13.851], [6.873, 0.288, 10.407], [5.448, 13.605, 6.764], [4.869, 1.728, 13.545], [8.141, 7.16, 7.721], [13.568, 13.088, 6.617]]}}, "run_times": ["melt and quench on a learned NEP in LAMMPS, and an anneal on PET-MAD-S 1.6, 6 runs (100 atoms): 1,279 to 1,336 s each on 4 vCPUs (Intel Xeon).", "r²SCAN+rVV10 relaxation in VASP, 6 runs (100 atoms): 529 to 1,456 s each on 16 vCPUs (AMD EPYC, Intel Xeon).", "r²SCAN response to a field in VASP, 4 runs (100 atoms): 1,819 to 2,669 s each on 16 vCPUs (AMD EPYC, Intel Xeon).", "r²SCAN+rVV10 force constants in VASP, 4 runs (100 atoms): 430 to 772 s each on 16 vCPUs (AMD EPYC, Intel Xeon).", "r²SCAN+rVV10 elastic constants in VASP, 6 runs (100 atoms): 702 to 1,080 s each on 16 vCPUs (AMD EPYC, Intel Xeon).", "HSE06 levels in VASP, 4 runs (100 atoms): 176 to 412 s each on 16 vCPUs (AMD EPYC, Intel Xeon).", "r²SCAN optical spectrum in VASP, 4 runs (100 atoms): 327 to 624 s each on 16 vCPUs (AMD EPYC, Intel Xeon)."]}